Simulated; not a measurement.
{"formula": "BaSrPdSi3", "space_group": "Fmmm", "property": "plasma frequency and Fermi velocity", "method": {"name": "r²SCAN", "program": "The DFT code and BoltzTraP2 26.3.1", "known_error": "In our tests on 28 metals, its plasma frequencies missed the measured ones by 13% in the median and were mostly too high, most of all in the magnets Fe and FeSn, at 1.7 and 2.6 times the measured."}, "notes": ["BoltzTraP2 interpolated the bands from 840 irreducible k-points. The sums over the Fermi surface are at 300 K, without spin–orbit coupling. The plasma frequency is Drude's, unscreened. All electrons are taken to have one mean free path λ, which isn't calculated. Correlations that make electrons heavier are left out."], "values": {"plasma_frequency_eV": 2.9, "rms_fermi_velocity_1e5_m_per_s": 4.36, "resistivity_times_mean_free_path_1e-16_ohm_m2": 27.5, "lowest_plasma_frequency_eV": 1.63, "highest_plasma_frequency_eV": 3.5, "resistivity_times_mean_free_path_along_best_axis_1e-16_ohm_m2": 19.4, "resistivity_times_mean_free_path_along_worst_axis_1e-16_ohm_m2": 69.2}, "structure": {"cell": {"a": 8.428, "b": 9.687, "c": 14.438}, "sites": [["Ba", "8h", 0, 0.2466, 0], ["Sr", "8f", 0.25, 0.25, 0.25], ["Pd", "8i", 0, 0, 0.1681], ["Si", "8i", 0, 0, 0.3334], ["Si", "16n", 0.2469, 0, 0.415]], "relaxed_in": "r²SCAN", "starting_structure": "a calculated one from the Open Quantum Materials Database"}, "ground_state": {"method": "r²SCAN", "program": "dft", "energy_above_hull_meV_per_atom": 6, "magnetic_order": "none"}, "notes_on_the_results": {"notes": ["The plasma frequency is 3.50 eV along c, 3.22 along a and 1.63 along b, with a root mean square of 2.90. On their own k-mesh, these sums have 0.42 states per eV and atom at the Fermi level.", "The resistivity times λ is 19.4 × 10⁻¹⁶ Ω m² along c, 23.2 along a and 69.2 along b, with a harmonic mean of 27.5."]}, "run_times": {"this_property": ["r²SCAN single point with band energies, 7 runs (12 atoms, 144 k-points): from 10 s (bands at 58 k-points) to 31 s (bands at 840 k-points) on 16 vCPUs (AMD EPYC), summing to 2.1 min.", "BoltzTraP2, band interpolation and Boltzmann transport, 4 runs (12 atoms, 6 bands): from 3 s (58 irreducible k-points) to 6 s (840 irreducible k-points) on 4 vCPUs (AMD EPYC), summing to 16 s.", "Together these used 34 vCPU-minutes."]}}